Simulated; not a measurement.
{"formula": "BiGaO3", "space_group": "R3c", "property": "phonon spectrum", "method": {"name": "harmonic phonons by finite displacements in r²SCAN", "program": "The DFT code for the forces and phonopy 4.13 for the interpolation, with our own scripts for the force constants and sums", "known_error": "In our tests of r²SCAN on insulators without moments, the highest optical frequency at Γ, without any longitudinal shift, was typically 1.3% from the measured one (91 crystals) and the entropy at 298 K 1.2% (62), with nine in ten within about 6 and 4%, but one soft polar mode was 30% too low."}, "notes": ["The force constants are from frozen waves at 4 distinct wavevectors, on a superlattice that is at least 11 Å across.", "The LO–TO splitting is from Born charges and ε∞ found by perturbation theory with r²SCAN.", "The sums over the modes are given whether or not the crystal survives to each temperature, and leave out anharmonicity and thermal expansion.", "An instability between the calculated wavevectors could be missed, as could a weak one to a uniform strain.", "The Debye temperature is that of a Debye spectrum with the same mean frequency, and can lie far from the usual one, which rests on the sound waves.", "The dispersion's lines are in the reciprocal axes of the conventional cell, and run from Γ up to the wave that doubles the primitive cell. A point with * is interpolated, which is least sure for the lowest branches, and can make a real mode imaginary. At ζ = 0 the longitudinal modes have their shift for that direction.", "Wavevectors q are in the reciprocal axes of the conventional cell.", "The vibrations are calculated without spin–orbit coupling, which can shift them with such heavy atoms.", "The remaining notes are on the crystal's structure and ground state.", "With spin–orbit coupling a gap in r²SCAN is usually too narrow, so it needn't be nearer the real one than the gap without."], "caution": "The crystal's structure or ground state is in some doubt; see the notes after the results.", "values": {"has_imaginary_modes": false, "highest_frequency_cm-1": 690, "optical_frequencies_at_gamma_cm-1": [81, 81, 117, 137, 137, 152, 225, 233, 233, 262, 262, 264, 274, 274, 298, 324, 371, 371, 383, 383, 424, 424, 482, 558, 558, 574, 690], "frequencies_at_zone_boundary_cm-1": {"q = (0, 1/2, 1)": [53, 59, 73, 77, 98, 110, 157, 160, 175, 188, 221, 237, 240, 264, 281, 292, 314, 322, 369, 391, 394, 404, 429, 495, 511, 538, 555, 565, 607, 659], "q = (1/2, 0, 1/2)": [53, 53, 76, 76, 90, 90, 166, 166, 187, 187, 232, 232, 258, 258, 293, 293, 308, 308, 362, 362, 400, 400, 469, 469, 506, 506, 528, 528, 661, 661], "q = (0, 0, 3/2)": [61, 61, 61, 61, 102, 102, 193, 193, 193, 193, 213, 213, 276, 276, 276, 276, 280, 280, 392, 392, 392, 392, 499, 499, 499, 499, 521, 521, 657, 657]}, "dispersion_cm-1": {"(ζ, 0, 0)": {"ζ = 0": [0, 0, 0, 81, 89, 117, 137, 152, 172, 225, 233, 234, 262, 264, 274, 274, 298, 324, 367, 371, 374, 383, 422, 424, 482, 501, 558, 574, 616, 690], "ζ = 3/4*": [37, 68, 75, 75, 98, 102, 160, 179, 201, 208, 210, 234, 241, 268, 280, 282, 301, 316, 371, 373, 384, 404, 466, 482, 501, 515, 524, 557, 632, 669], "ζ = 3/2": [53, 59, 73, 77, 98, 110, 157, 160, 175, 188, 221, 237, 240, 264, 281, 292, 314, 322, 369, 391, 394, 404, 429, 495, 511, 538, 555, 565, 607, 659]}, "(ζ, ζ, 0)": {"ζ = 0": [0, 0, 0, 81, 89, 117, 137, 152, 172, 225, 233, 234, 262, 264, 274, 274, 298, 324, 367, 371, 374, 383, 422, 424, 482, 501, 558, 574, 616, 690], "ζ = 1/3*": [59, 61, 73, 85, 88, 97, 163, 178, 187, 201, 217, 225, 248, 264, 291, 300, 308, 340, 359, 372, 377, 405, 455, 470, 504, 517, 543, 554, 650, 650], "ζ = 1/2": [53, 59, 73, 77, 98, 110, 157, 160, 175, 188, 221, 237, 240, 264, 281, 292, 314, 322, 369, 391, 394, 404, 429, 495, 511, 538, 555, 565, 607, 659]}, "(0, 0, ζ)": {"ζ = 0": [0, 0, 0, 81, 81, 117, 137, 137, 170, 233, 233, 238, 262, 262, 264, 274, 274, 324, 371, 371, 383, 383, 424, 424, 482, 540, 558, 558, 593, 690], "ζ = 3/4*": [32, 32, 78, 78, 84, 110, 154, 154, 176, 223, 223, 248, 249, 261, 261, 287, 287, 312, 370, 370, 396, 396, 445, 445, 497, 536, 543, 543, 615, 683], "ζ = 3/2": [61, 61, 61, 61, 102, 102, 193, 193, 193, 193, 213, 213, 276, 276, 276, 276, 280, 280, 392, 392, 392, 392, 499, 499, 499, 499, 521, 521, 657, 657]}}, "density_of_states": {"bin_width_cm-1": 40, "percent_of_modes": [1, 11, 8, 2, 9, 8, 9, 10, 2, 11, 3, 4, 7, 7, 1, 2, 4, 0]}, "mean_frequency_cm-1": 306, "mean_frequency_by_element_cm-1": {"Bi": 102, "Ga": 226, "O": 402}, "debye_temperature_of_the_mean_frequency_K": 588, "widest_gap_cm-1": 20, "branch_groups": [{"branches": 6, "range_cm-1": [0, 117], "kinetic_energy_percent": {"Bi": 84}}, {"branches": 22, "range_cm-1": [137, 574], "kinetic_energy_percent": {"O": 71, "Ga": 24}}, {"branches": 2, "range_cm-1": [593, 690], "kinetic_energy_percent": {"O": 96}}], "zero_point_energy_meV_per_atom": 57.0, "vibrational_free_energy_meV_per_atom": {"50 K": 57, "100 K": 54, "200 K": 42, "298 K": 22, "600 K": -77, "1000 K": -265}, "vibrational_entropy_J_per_K_mol_atoms": {"50 K": 2.4, "100 K": 6.9, "200 K": 15.9, "298 K": 23.3, "600 K": 38.8, "1000 K": 51.1}, "isochoric_heat_capacity_J_per_K_mol_atoms": {"50 K": 4.2, "100 K": 9.3, "200 K": 16.7, "298 K": 20.2, "600 K": 23.6, "1000 K": 24.4}, "isochoric_specific_heat_at_298_K_J_per_g_K": 0.31, "mean_on_site_force_constant_N_per_m": {"Bi": 190, "Ga": 249, "O": 172}}, "structure": {"cell": {"a": 5.528, "c": 13.744}, "sites": [["Bi", "6a", 0, 0, 0], ["Ga", "6a", 0, 0, 0.2228], ["O", "18b", 0.1174, 0.3508, 0.2878]], "relaxed_in": "r²SCAN", "starting_structure": "a calculated one from the Materials Project"}, "ground_state": {"method": "r²SCAN", "program": "dft", "energy_above_hull_meV_per_atom": 51, "magnetic_order": "none"}, "notes_on_the_results": {"notes": ["The optical frequencies at Γ are without the shift of the longitudinal modes, which takes none above the highest.", "The zone's boundary is listed only where a wave doubles the cell. The softest mode there has 75% of its kinetic energy on Bi, 14% on Ga and 11% on O, and moves the atoms mostly perpendicular to c. O moves furthest.", "The remaining notes are on the crystal's structure and ground state.", "Another structure of this formula, a measured one (COD 4002370) in space group Pcca, lies 35 meV per atom below the crystal.", "Without spin–orbit coupling, a wide gap in r²SCAN of an oxide of Bi is typically within about 10% of the measured edge of absorption."]}, "run_times": {"this_property": ["r²SCAN single point, 46 runs: from 9 s (10 atoms, 4×4×4 k-mesh) to 25 s (20 atoms, 32 k-points) on 4 vCPUs (AMD EPYC), summing to 14 min.", "r²SCAN DFPT permittivity and Born charges with their ground state (10 atoms, 4×4×4 k-mesh, further k-points of its own for the field's response): 18 s on 4 vCPUs (AMD EPYC).", "phonopy, phonon spectrum and thermal properties from given force constants (10 atoms): 4 s on 4 vCPUs (AMD EPYC).", "phonopy, phonon density of states from given force constants (10 atoms): 3 s on 4 vCPUs (AMD EPYC).", "phonopy, phonon dispersion from given force constants (10 atoms): 2 s on 4 vCPUs (AMD EPYC).", "Together these used 60 vCPU-minutes."]}}